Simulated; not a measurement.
{"formula": "Cs2Mn(AsO4)(CO3)", "space_group": "P2_1/m", "property": "magnetic ground state among collinear orders", "method": {"name": "r²SCAN+U (U = 1.7 eV on Mn)", "program": "dft", "known_error": "On oxides and halides with a U in our tests, it told rightly whether a magnet has a net moment or is an antiferromagnet in 158 of 184, missed measured ordered moments by 0.3 μB on average, and gave an order to 10 of 11 that really have none. Its competing phases and elements may have used any of our builds. Put on one zero, their energies agreed within 0.13 meV per atom in nine of ten, but about one magnetic run in fifty ended in another state."}, "notes": ["The moments are spins alone, and a site's is that within a sphere whose radius is about 0.4 of its atom's shortest bond.", "A label such as O1 counts that element's sites, in the structure's order.", "In our tests on oxides, the gap in r²SCAN with a U missed measured ones by 0.5 eV on average, and was about as often too wide as too narrow."], "caution": "Some of these results are doubtful; see the notes after them.", "structure": {"cell": {"a": 5.572, "b": 8.098, "c": 10.15, "beta": 93.2}, "sites": [["Cs", "4f", 0.2642, 0.0307, 0.2851], ["Mn", "2e", 0.2031, 0.25, 0.881], ["C", "2e", 0.2821, 0.25, 0.6521], ["As", "2e", 0.7203, 0.25, 0.0767], ["O", "2e", 0.0657, 0.25, 0.6954], ["O", "2e", 0.3336, 0.25, 0.5358], ["O", "2e", 0.4129, 0.25, 0.0323], ["O", "2e", 0.4437, 0.25, 0.7521], ["O", "2e", 0.884, 0.25, 0.9379], ["O", "4f", 0.228, 0.5746, 0.8392]], "relaxed_in": "r²SCAN+U (U = 1.7 eV on Mn)", "starting_structure": "a calculated one from the Open Quantum Materials Database"}, "values": {"magnetic_order": "antiferromagnetic", "kind_of_order_is_decided_in_this_method": true, "net_moment_μB_per_formula_unit": 0.0, "site_moments_μB": {"Mn": [3.34, -3.34], "O1": [0.04, -0.04], "O4": [0.04, -0.04]}, "list_of_orders": [{"order": "the ground state's order (spins opposed in half of the Mn–Mn pairs at 5.29 Å, none at 5.57 Å and half at 8.91 Å)", "energy_meV_per_magnetic_atom": -1.3}, {"order": "spins opposed in half of the Mn–Mn pairs at 5.29 Å, all at 5.57 Å and half at 8.91 Å", "energy_meV_per_magnetic_atom": -0.2}, {"order": "parallel spins", "energy_meV_per_magnetic_atom": 0}, {"order": "spins opposed in none of the Mn–Mn pairs at 5.29 Å, none at 5.57 Å and all at 8.91 Å", "energy_meV_per_magnetic_atom": 0.0}, {"order": "spins opposed in all of the Mn–Mn pairs at 5.29 Å, none at 5.57 Å and all at 8.91 Å", "energy_meV_per_magnetic_atom": 0.2}]}, "ground_state": {"method": "r²SCAN+U", "program": "dft", "energy_above_hull_meV_per_atom": 34}, "notes_on_the_results": {"notes": ["By their coarse meshes of k-points, the list's energies can be several meV off.", "Spins are opposed in half of the Mn–Mn pairs at 5.29 Å and in none at 5.57 Å. The spins form (011) layers 1.7 to 4.7 Å apart, two up and two down.", "This is the lowest state found from ten collinear starts. The list's distances and energies, per Mn, are from rougher runs with fewer k-points, on the structure relaxed from parallel spins. With the full k-points, and relaxed only where that promised a gain, this state lies 1.4 meV per Mn below parallel spins. Relaxing this order promised next to no gain, so its structure is the one to which the parallel start relaxed. The list leaves out further states, from +0.3 up.", "The electrons with a U may settle in several states, and this is the lowest that a search found in this cell."]}}